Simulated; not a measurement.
{"formula": "Pm3SmO6", "space_group": "R-3", "property": "a calculation that gave no result", "of": {"calculation": "a search for hops corrected by DFT", "settings": {"ion": "Pm", "by": "interstitial", "directions": 1}}, "method": {"name": "a search for hops corrected by DFT, for the crystal as relaxed in r²SCAN", "program": "UPET 0.3.1, and our DFT code"}, "notes": ["The remaining notes are on the crystal's structure and ground state.", "Pm and Sm are calculated as trivalent, with their 4f electrons held in the core, so those moments and levels are left out. Their PAW files are pslibrary's, regenerated with an added f projector that was set by agreement with VASP.", "Sm's empty 4f level may really lie below the conduction band, and narrow the gap.", "The gap in r²SCAN is usually too narrow, unless a real 4f level lies inside it."], "caution": "The crystal's structure or ground state is in some doubt; see the notes after the results.", "structure": {"cell": {"a": 9.952, "c": 11.689}, "sites": [["Pm", "18f", 0.0379, 0.2653, 0.2104], ["Sm", "3a", 0, 0, 0], ["Sm", "3b", 0, 0, 0.5], ["O", "18f", 0.0266, 0.2189, 0.4043], ["O", "18f", 0.028, 0.1868, 0.8699]], "relaxed_in": "r²SCAN", "starting_structure": "a calculated one from the Alexandria database"}, "ground_state": {"method": "r²SCAN", "program": "our DFT code", "energy_above_hull_meV_per_atom": 19, "magnetic_order_without_4f_moments": "none"}, "notes_on_the_results": {"notes": ["No barrier is given for interstitial Pm, since DFT didn't settle the saddle in 10 steps from the learned potential's structure. The search ran in the learned potential PET-OMat, in a supercell of 60 atoms that repeats every 10.0 Å, with the crystal's lattice held. The interstitial is made by adding Pm³⁺, against a uniform background charge. A real interstitial may take a lower charge than that. As the potential relaxes it in this supercell, without DFT, the interstitial can rest in several forms. Form A is at (0.00, 0.00, 0.32), with 6 O at 2.29 to 2.52 Å, 1 Sm at 2.97 Å and 3 Pm at 3.11 Å. Form B, which is 0.16 eV higher, is at (0.28, 0.20, 0.33), with 6 O at 2.28 to 2.66 Å, 1 more O at 3.15 Å, 2 Sm at 3.31 to 3.39 Å and 5 Pm at 2.84 to 3.26 Å. In r²SCAN, form A is the lowest, and form B is 0.09 eV higher. Energies are counted from the interstitial's lowest form, and the potential's values, in the same supercell, are in brackets. Those values, all of the potential's other figures below and the lengths of the hops come from structures that the potential relaxed and DFT didn't. The interstitial's hops calculated in r²SCAN are one from form A to form B, in which 2 atoms move, but not in step, by 2.80 and 2.45 Å, with its saddle at 0.56 eV (0.90); one from form B to form B, in which 2 atoms move together, by 2.54 and 2.45 Å, at 2.57 eV (1.40). DFT's steps broke off before they had settled the saddle at 2.57 eV, so that energy is only the last step's, and is no result. The potential's own energies, on structures that it relaxed and DFT didn't, give 1.40 eV in this supercell. DFT has no energy for the saddle that limits the path, so none of its figures counts as a value. The potential's own figures are also in doubt, since the top of a hop that may decide the barrier changes from 1.40 to 0.46 eV between supercells of 60 and 180 atoms. Within one search, any second potential only recalculates the energies, with no atom moved, and its figures aren't given here.", "The remaining notes are on the crystal's structure and ground state.", "Another structure of this formula, one built by analogy in space group P1, lies 19 meV per atom below the crystal."]}, "run_times": {"this_calculation": ["The learned potential PET-OMat, relaxations and nudged elastic bands for an interstitial's hops, then single points of the smaller cell in MACE-MPA-0 (61 atoms, at least 34 paths, minima and saddles relaxed again with 181 atoms): 4.1 h on 16 vCPUs (AMD EPYC).", "The learned potential PET-OMat, finite-difference Hessian to precondition DFT's steps, 4 runs (61 atoms): 25 to 41 s each on 4 vCPUs (AMD EPYC), summing to 2.2 min.", "Our DFT code, r²SCAN single point, 26 runs (61 atoms, 1 k-point, charged cell): 21 to 44 s each on 4 vCPUs (Intel Xeon), summing to 15 min.", "Together these used 67 vCPU-hours."]}}